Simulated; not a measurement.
{"formula": "ZrTaFe", "space_group": "Amm2", "property": "Bader charges", "method": {"name": "r²SCAN, with Bader's analysis of the density", "program": "our DFT code", "known_error": "In our tests on over 100 crystals, our DFT code's and VASP's mean charges of an element differed by 0.01 e in the median, and by about 0.3 e at most, in perchlorates, where our DFT code's match a calculation with all the electrons."}, "notes": ["Sites are numbered by element in the order of the structure's list, and are given only where an element's atoms differ by 0.05 e or more.", "A Bader charge is not an oxidation state: in a salt it's usually smaller, and in an alloy it also counts how the atoms share the space.", "Our own script averages the atoms' charges, and gives any maximum of the density on a bond between two like atoms of a non-metal or metalloid to those atoms.", "Electrons between the atoms, as in an electride, count as an atom's unless the density has a maximum there.", "The values leave out spin–orbit coupling.", "The remaining notes are on the crystal's structure and ground state.", "r²SCAN puts the magnetic metals Cr, Fe and Co too low in energy beside many of their compounds, so one that has been made can seem unstable, most of all where that element is among its competing phases.", "r²SCAN can give a metal moments that are too large, or that the real one lacks, and can choose the wrong order."], "caution": "The crystal's structure or ground state is in some doubt; see the notes after the results.", "structure": {"cell": {"a": 8.648, "b": 5.404, "c": 8.97}, "sites": [["Zr", "4c", 0.1978, 0, 0], ["Zr", "4c", 0.3224, 0, 0.3294], ["Ta", "4c", 0.2618, 0, 0.6588], ["Ta", "4d", 0, 0.2443, 0.2615], ["Fe", "2a", 0, 0, 0.5068], ["Fe", "2b", 0.5, 0, 0.8378], ["Fe", "4e", 0.5, 0.2378, 0.0772]], "relaxed_in": "r²SCAN", "starting_structure": "a guess, made by putting other elements into another crystal's structure, and relaxing or resizing it with learned potentials"}, "values": {"mean_charges_e": {"Zr": 1.26, "Ta": -0.34, "Fe": -0.92}, "charges_of_unlike_sites_e": {"Ta1": -0.29, "Ta2": -0.39, "Fe1": -1.27, "Fe2": -0.76, "Fe3": -0.83}, "mean_basin_volumes_Å3": {"Zr": 15.4, "Ta": 20.1, "Fe": 16.9}}, "ground_state": {"method": "r²SCAN", "program": "our DFT code", "energy_above_hull_meV_per_atom": 67, "magnetic_order": "antiferromagnetic"}, "notes_on_the_results": {"notes": ["The remaining notes are on the crystal's structure and ground state.", "Another structure of this formula, one from OQMD in space group Imma, lies 23 meV per atom below the crystal."]}, "run_times": {"this_property": ["Our DFT code, r²SCAN single point with Bader charges (24 atoms, 256 k-points, spin-polarised): 13 min on 16 vCPUs (Intel Xeon)."]}}